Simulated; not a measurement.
{"formula": "Sr2SnN2", "space_group": "Cmce", "property": "electric field gradients and quadrupole couplings", "method": {"name": "r²SCAN", "program": "dft", "known_error": "In our tests on 74 crystals, 83 quadrupole couplings of various elements lay typically 10% from the measured ones, and within 25% four times in five, though small ones can be far off."}, "notes": ["The gradients are for atoms at rest. Vzz is the tensor's principal value of largest size. A coupling is the size of eQVzz/h, for the isotope's tabulated quadrupole moment Q (Stone, IAEA, INDC(NDS)-0833, 2021). A site's number counts its element's sites in the structure's order.", "Spin–orbit coupling is left out, which can move the gradients at and beside Sn. In our tests it moved some heavy elements' by next to nothing, and Bi's in Bi₂Se₃ by over half."], "caution": "Some of these results are doubtful; see the notes after them.", "values": {"sites": {"Sr1": {"Vzz_1e21_V_per_m2": 5.95, "asymmetry": 0.07, "isotope": "87Sr", "quadrupole_coupling_size_MHz": 43.9, "highest_NQR_line_MHz": 7.31}, "Sr2": {"Vzz_1e21_V_per_m2": 4.71, "asymmetry": 0.65, "isotope": "87Sr", "quadrupole_coupling_size_MHz": 34.8, "highest_NQR_line_MHz": 5.59}, "Sn": {"Vzz_1e21_V_per_m2": 22.2, "asymmetry": 0.27}, "N1": {"Vzz_1e21_V_per_m2": 4.98, "asymmetry": 0.49, "Vzz_axis": "towards a neighbouring Sn", "isotope": "14N", "quadrupole_coupling_size_MHz": 2.46, "highest_NQR_line_MHz": 2.15}, "N2": {"Vzz_1e21_V_per_m2": 5.52, "asymmetry": 0.36, "Vzz_axis": "towards a neighbouring Sn", "isotope": "14N", "quadrupole_coupling_size_MHz": 2.73, "highest_NQR_line_MHz": 2.29}}}, "structure": {"cell": {"a": 5.435, "b": 11.75, "c": 12.643}, "sites": [["Sr", "8f", 0, 0.0422, 0.1403], ["Sr", "8f", 0, 0.1414, 0.55], ["Sn", "8f", 0, 0.2433, 0.3153], ["N", "8f", 0, 0.0708, 0.3586], ["N", "8f", 0, 0.1553, 0.949]], "relaxed_in": "r²SCAN", "starting_structure": "a guess, made by putting other elements into another crystal's structure, and relaxing or resizing it with learned potentials"}, "ground_state": {"method": "r²SCAN", "program": "dft", "energy_above_hull_meV_per_atom": 5, "magnetic_order": "none"}, "notes_on_the_results": {"notes": ["By Löwdin's projections, N1's p orbital along the axis of Vzz holds 1.25 electrons, and the two across it 1.48 each on average; N2's p orbital along the axis of Vzz holds 1.24 electrons, and the two across it 1.49 each on average. These counts move charge from anions to cations, so they compare only between sites with like neighbours, and to about 0.03 electron. In our tests such counts followed large changes of a gradient, but not always those of about 10%.", "At Sr1, Sr2 and Sn, a coarser mesh of k-points may change the gradient by up to a quarter, or by 0.04 × 10²¹ V/m² where it is small.", "The remaining notes are on the crystal's structure and ground state.", "The crystal lies 5 meV per atom above another structure of this formula, one built by analogy with a form of Sr₂GeN₂, in space group P4_2/mbc.", "The ground state's bands, in r²SCAN, touch or overlap only slightly, and that functional can close a real gap."]}, "run_times": {"this_property": ["r²SCAN single point with electric field gradients, 2 runs (20 atoms): 14 s (240 k-points) and 22 s (576 k-points) on 16 vCPUs (AMD EPYC).", "r²SCAN single point (20 atoms, 240 k-points): 24 s on 16 vCPUs (AMD EPYC).", "Together these used 16 vCPU-minutes."]}}